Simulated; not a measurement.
{"formula": "Ag2CdGeTeSe3", "space_group": "Cm", "property": "point defect", "of": {"defect": "F on Te's site"}, "method": {"name": "HSE06 supercell at one k-point, with the atoms held where r²SCAN+rVV10 left them after a search in PBEsol, and corrected for its size", "program": "VASP 6.6.1, with our DFT code for the band gap and the permittivities, and pydefect 0.10.1 for the correction", "known_error": "Twenty donors' levels were 0.13 eV from measured ones on average, but the eight deeper than 0.1 eV were 0.3 off and the worst 1.2."}, "notes": ["Charges from +1 to −1 were calculated, in a supercell of 48 atoms whose images lie 11.2 Å apart. There, at one mean-value k-point, away from Γ, VASP relaxed eleven defect structures with PBEsol, and then, with r²SCAN+rVV10, the best at each charge that the defect held. A relaxation stops, often at its first step in the second functional, once it is predicted to gain under 4 meV more in the first or 8 meV in the second, and that gain is counted. One that runs out of steps may have up to 50 meV left. The size correction (after Kumagai and Oba) uses a static permittivity of 10.6 to 11.8 by axis, from our DFT code's perturbation theory with r²SCAN. That functional gives this crystal a direct gap of only 0.20 eV, so the permittivity is a rough one, from a coarse k-mesh that avoids the points of high symmetry.", "A shallow level's depth isn't the hybrid's own, since the model takes its mass and permittivity from the study in r²SCAN.", "The remaining notes are on the crystal's structure and ground state.", "r²SCAN+rVV10 puts Cu's and Ag's filled d levels too high, so such a compound's gap is typically 0.6 to 1.1 eV too narrow, and can close."], "caution": "Some of these results are doubtful; see the notes after them.", "structure": {"cell": {"a": 8.529, "b": 8.358, "c": 7.38, "beta": 124.12}, "sites": [["Ag", "4b", 0, 0.2287, 0], ["Cd", "2a", 0.4705, 0, 0.4801], ["Ge", "2a", 0.9653, 0, 0.4816], ["Te", "2a", 0.3313, 0, 0.7476], ["Se", "2a", 0.8499, 0, 0.7087], ["Se", "4b", 0.3644, 0.2721, 0.2451]], "relaxed_in": "r²SCAN+rVV10", "starting_structure": "a calculated one from the Open Quantum Materials Database"}, "values": {"host_band_gap_eV": 0.7, "stable_charges": [1, 0], "transition_levels": [{"charges": "+1/0", "above_valence_band_eV": 0.69, "below_conduction_band_eV": 0.01, "kind": "shallow donor"}]}, "ground_state": {"method": "r²SCAN+rVV10", "program": "our DFT code", "energy_above_hull_meV_per_atom": 40, "magnetic_order": "none"}, "notes_on_the_results": {"notes": ["VASP then ran HSE06 on two of the defect's structures and on the perfect cell, with the atoms held. Those are the states that were stable in r²SCAN or might become so, and the hybrid hasn't tested any other charge. The valence-band top is the perfect cell's highest level, moved by r²SCAN's step from its k-point to the true top, and the gap of 0.7 eV is HSE06's by our DFT code. These values leave out spin–orbit coupling, which narrows the ground state's gap by 0.05 eV.", "As the Fermi level rises through the gap, the defect's charge goes from +1 to 0. (+1/0) is shallow: no deeper state of its electron was found, and a hydrogen-like model with a calculated band mass of 0.094 free-electron masses binds it by roughly 0.01 eV. No negative state was found to be stable in the gap (though the crossing (+1/−1) lies only 0.11 eV inside the conduction band).", "Counting from the valence-band top, the study from r²SCAN+rVV10's energies, in the same gap, has (+1/−1) at 0.61 eV.", "At a charge of +1, it has 1 Ge at 1.77 Å, where Te had 1 Ge at 2.59 Å, 2 Ag at 2.77 Å and 1 Cd at 2.82 Å (of which 2 Ag are now 3.99 to 4.05 Å away and 1 Cd is now 3.57 Å away), and lies 1.1 Å off the site.", "With so narrow a gap in r²SCAN the bands are far from parabolic, so the band mass is rough, and so is a shallow level's depth. Only the nearest neighbours are listed, so longer bonds may be left out."]}, "run_times": {"this_property": ["Our DFT code, r²SCAN single point, 2 runs (8 atoms): 15 s (45 k-points) and 33 s (180 k-points) on 4 vCPUs (Intel Xeon).", "Our DFT code, r²SCAN single point with band energies (8 atoms, 96 k-points, bands at 194 k-points): 19 s on 16 vCPUs (AMD EPYC).", "Our DFT code, r²SCAN single point with band energies, 3 runs (8 atoms): from 17 s (96 k-points, bands at 5 k-points) to 20 s (100 k-points, bands at 4 k-points) on 4 vCPUs, summing to 56 s.", "Our DFT code, HSE06 single point with band energies, 2 runs (8 atoms, 75 k-points): 2.3 min (bands at 1 k-point) and 3.0 min (bands at 5 k-points) on 16 vCPUs (AMD EPYC).", "Our DFT code, HSE06 single point (8 atoms, 75 k-points): 2.0 min on 16 vCPUs (AMD EPYC).", "Our DFT code, r²SCAN DFPT permittivity and Born charges with their ground state (8 atoms, 36 k-points): 2.0 min on 16 vCPUs (AMD EPYC).", "Our DFT code, r²SCAN DFPT Γ-point phonons with their ground state (8 atoms, 36 k-points): 11 min on 16 vCPUs (AMD EPYC).", "pydefect, finite-size charge corrections, 13 runs: 2 to 3 s each on 4 vCPUs (AMD EPYC), summing to 33 s.", "Its runs, timed or not, include those on the perfect crystal, and the semilocal search for the defect's structures."]}}